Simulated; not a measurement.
{"molecule": "Si(OH)(OtBu)", "what": "How (tert-butoxo)(hydroxo)silicon ionises, takes up an electron and breaks into ions, in the gas", "formula": "C4H10O2Si", "ligands": {"OH": "hydroxo", "OtBu": "tert-butoxo"}, "about": "Each species is calculated as one molecule in vacuum, in its lowest form found. Molecules are chosen to fill series, and some have never been made.", "series": ["The ions of M(OH)(OtBu), in the gas", "The ions of Si(OH)X, in the gas", "The ions of Si(OH)₂₋ₙ(OtBu)ₙ, in the gas", "The ions of Si(OH)(OtBu)ₙ, in the gas", "Ions by the loss of OH from M(OH)(OtBu), in the gas", "Ions by the loss of OH from Si(OH)X, in the gas", "Ions by the loss of OH from Si(OH)(OtBu)ₙ, in the gas", "Ions by the loss of OtBu from M(OH)(OtBu), in the gas", "Ions by the loss of X from Si(OH)X, in the gas", "Ions by the loss of OtBu from Si(OH)(OtBu)ₙ, in the gas"], "method": {"program": "PySCF 2.15.1, with density fitting. Our own code converges most of its orbitals, by direct minimisation, moves the atoms, and does some of its sums in a faster order.", "structures": "Relaxed in ωB97X-D3(BJ) and def2-TZVP (def2-SVP on C and H past 12 atoms), with core potentials beyond Kr, and with diffuse s and p functions for an anion. Differences of its forces gave the harmonic vibrations. Hirshfeld's charges and spins rest on spherical, spin-restricted Hartree–Fock atoms in their ground configurations, with fractional fillings.", "search": "A neutral's shapes, conformers and spins were searched with the learned potential OrbMol-v2, and then with DFT. Each ion was relaxed in its likely spins, first in def2-SVP, from the neutral's structure, from forms that the potential proposed and, with up to 8 atoms, from stretched and bent ones. It's the lowest form that any start reached, even if its bonds changed. Other isomers weren't searched for, and may lie lower.", "energies": "Differences of single points on those structures, with all electrons and scalar relativity (X2C), in x2c-TZVPPall with diffuse s, p and d functions (on H, x2c-TZVPall with a diffuse s). Each electronic state is the lowest found in ωB97X-D3(BJ), and the other methods start from it. Open shells are unrestricted, and so is a singlet where that was found to lower it. The main method is ωB97M-V, whose VV10 term is added after convergence, and B2GP-PLYP is a double hybrid. Each species has the spin that is lowest in ωB97M-V, unless all three other functionals put another lower. PBE0, and r²SCAN more so, tend to spread a hole or an extra electron too widely, which makes such ions too stable. An anion counts only if it holds its electron, in ωB97M-V and at its own structure, since the energy of one that doesn't depends on the basis.", "CCSD(T)": "On BHandHLYP's determinant of the same state, in x2c-QZVPPall with diffuse s to f functions (on H, x2c-TZVPPall with diffuse s and p). The empty orbitals are cut to the natural ones with fillings over about 10⁻⁴, and MP2 adds the rest. The valence is correlated, with the outer core of groups 1 to 12 and the filled d shell of groups 13 and 14. It isn't extrapolated to a complete basis.", "shared_terms": "Every method's value includes the same spin–orbit shift, from two-component X2C with Boettger's screening, in a split-valence basis, with 30% exact and 70% non-collinear Slater exchange, whose spin part is scaled where a transition metal's spin would otherwise change. In tests that scaling itself lowered a state by up to 0.14 eV (2% of an ionisation energy), and which states had it isn't recorded. The shift can also miss much of a degenerate level's lowering, which matters most in small radicals of heavy metals. Adiabatic values and thresholds are for 0 K, with the same unscaled zero-point energies. Vertical ones have none. An affinity is positive where the anion lies below the neutral.", "neutrals_whose_search_was_refined_in_PBE0-D3(BJ)_in_dft": ["OH", "Si(OH)", "OtBu"]}, "checks_against_measurements": ["On 58 measured vertical ionisation energies of main-group molecules (all closed-shell, and mostly halides, hydrides and organics), ωB97M-V is off by a mean of 0.14 eV (1.3%), which passes the limit of 3% that was set beforehand, as do its trends. It had no case like this one, so this counts as unchecked.", "On 34 measured adiabatic ionisation energies of main-group molecules (mostly small hydrides, halides and alkyls, and none of Ga, In, Sn or Zn), ωB97M-V is off by a mean of 0.16 eV (1.6%), which passes the limit of 3% that was set beforehand, as do its trends. It had no case like this one, so this counts as unchecked.", "On 16 measured thresholds of dissociative ionisation (of halomethanes, three hydrides and three carbonyls), ωB97M-V is off by a mean of 0.25 eV (2.1%), which passes the limit of 3% that was set beforehand, as do its trends. It had no case like this one, so this counts as unchecked.", "Vertical affinities and the other thresholds have no check of their own."], "check_of_the_search": "120 of these molecules, of up to 25 atoms, were drawn at random and calculated again from other starts, with twice the search. Of 63 main-group ones, 59 kept their ionisation energies and adiabatic affinity within 0.05 eV (about 0.5% of an ionisation energy), and in 1 a value changed by over 0.2 eV or only one search found the ion. Of 57 with a transition metal, 54 kept their ionisation energies and adiabatic affinity within 0.05 eV (about 0.5% of an ionisation energy), and in none a value changed by over 0.2 eV or only one search found the ion.", "check_in_a_second_code": "Psi4 1.11 repeated ωB97M-V's single points for 56 small molecules drawn at random, from its own first guess and with no search for the electronic state. Of 99 adiabatic ionisation energies and affinities, 88 agree within 0.02 eV (about 0.2% of an ionisation energy, or 1% of an affinity), and 9 differ by over 0.1 eV. In 8 of those Psi4's total energies are the higher, as they would be if it stopped in a higher state. The median difference is 0.3 meV. ", "ionisation": {"vertical_ionisation_energy": {"eV": {"ωB97M-V": 9.11, "PBE0-D3(BJ)": 8.9, "r²SCAN-D4": 8.73, "B2GP-PLYP-D3(BJ)": 8.96, "CCSD(T)": 9.13}, "agreement": "They agree on its sign, and span 0.40 eV (4% of ωB97M-V's).", "of_which_eV": {"spin–orbit": 0.0}}, "adiabatic_ionisation_energy": {"eV": {"ωB97M-V": 8.46, "PBE0-D3(BJ)": 8.24, "r²SCAN-D4": 8.08, "B2GP-PLYP-D3(BJ)": 8.3, "CCSD(T)": 8.48}, "agreement": "They agree on its sign, and span 0.40 eV (5% of ωB97M-V's).", "of_which_eV": {"zero-point": -0.02, "spin–orbit": 0.0}}, "the_ion's_relaxation_from_the_neutral's_structure_in_ωB97M-V_eV": -0.64, "the_orbital_that_is_emptied_in_ωB97M-V": {"percent_on": {"Si 3s": 42, "Si 3p": 28, "O 2p": 20}, "rms_radius_Å": 1.7, "without_that_electron_it_is_a": "doublet"}}, "attachment": {"notes": ["At the neutral's structure, Si(OH)(OtBu)⁻ isn't bound in these calculations, so no vertical affinity is given.", "The lowest form found of Si(OH)(OtBu)⁻ doesn't hold its electron in ωB97M-V."]}, "breaking": {"a_threshold_is": "The least energy that an electron has to bring, for two parts at rest in their lowest forms. An ion can appear later than that, since no barrier or rate of breaking is calculated, and attachment happens only at the molecule's resonances, which aren't calculated either. A negative threshold means that the step gives out energy. To break a bond into neutrals or an ion pair, an electron usually has to excite the molecule first, which can take several eV more than the energy given. Only the breaks that are listed were calculated, and another, such as one within a ligand or the loss of H2 or HX, may need less.", "breaks": [{"parts": [{"species": "Si(OtBu)", "name": "(tert-butoxo)silicon", "spins": {"Si(OtBu)": "doublet", "Si(OtBu)⁺": "singlet", "Si(OtBu)⁻": "triplet"}, "in_ωB97M-V_eV": {"adiabatic ionisation energy": 5.68, "adiabatic electron affinity": 0.31}}, {"species": "OH", "name": "hydroxyl radical", "spins": {"OH": "doublet", "OH⁺": "triplet", "OH⁻": "singlet"}, "in_ωB97M-V_eV": {"adiabatic ionisation energy": 12.98, "adiabatic electron affinity": 1.7}}], "thresholds": [{"bond dissociation energy at 0 K": "Si(OH)(OtBu) → Si(OtBu) + OH", "eV": {"ωB97M-V": 5.37, "PBE0-D3(BJ)": 5.11, "r²SCAN-D4": 5.14, "B2GP-PLYP-D3(BJ)": 5.27, "CCSD(T)": 5.33}, "agreement": "They agree on its sign, and span 0.26 eV (5% of ωB97M-V's).", "of_which_eV": {"zero-point": -0.18, "spin–orbit": 0.0}}, {"dissociative ionisation": "e⁻ + Si(OH)(OtBu) → Si(OtBu)⁺ + OH + 2 e⁻", "eV": {"ωB97M-V": 11.05, "PBE0-D3(BJ)": 11.09, "r²SCAN-D4": 11.13, "B2GP-PLYP-D3(BJ)": 11.05, "CCSD(T)": 11.19}, "agreement": "They agree on its sign, and span 0.14 eV (1% of ωB97M-V's).", "of_which_eV": {"zero-point": -0.16, "spin–orbit": 0.0}, "dissociation_energy_of_Si(OH)(OtBu)⁺_into_these_in_ωB97M-V_eV": 2.59}, {"dissociative ionisation": "e⁻ + Si(OH)(OtBu) → Si(OtBu) + OH⁺ + 2 e⁻", "eV": {"ωB97M-V": 18.35, "PBE0-D3(BJ)": 18.06, "r²SCAN-D4": 18.13, "B2GP-PLYP-D3(BJ)": 18.19, "CCSD(T)": 18.25}, "agreement": "They agree on its sign, and span 0.29 eV (2% of ωB97M-V's).", "of_which_eV": {"zero-point": -0.22, "spin–orbit": 0.0}, "dissociation_energy_of_Si(OH)(OtBu)⁺_into_these_in_ωB97M-V_eV": 9.89}, {"dissociative attachment": "e⁻ + Si(OH)(OtBu) → Si(OtBu)⁻ + OH", "eV": {"ωB97M-V": 5.06, "PBE0-D3(BJ)": 4.6, "r²SCAN-D4": 4.56, "B2GP-PLYP-D3(BJ)": 4.93, "CCSD(T)": 4.91}, "agreement": "They agree on its sign, and span 0.50 eV (10% of ωB97M-V's).", "of_which_eV": {"zero-point": -0.21, "spin–orbit": 0.0}}, {"dissociative attachment": "e⁻ + Si(OH)(OtBu) → Si(OtBu) + OH⁻", "eV": {"ωB97M-V": 3.66, "PBE0-D3(BJ)": 3.53, "r²SCAN-D4": 3.53, "B2GP-PLYP-D3(BJ)": 3.53, "CCSD(T)": 3.55}, "agreement": "They agree on its sign, and span 0.13 eV (4% of ωB97M-V's).", "of_which_eV": {"zero-point": -0.17, "spin–orbit": 0.0}}, {"ion pair": "e⁻ + Si(OH)(OtBu) → Si(OtBu)⁺ + OH⁻ + e⁻", "eV": {"ωB97M-V": 9.34, "PBE0-D3(BJ)": 9.52, "r²SCAN-D4": 9.51, "B2GP-PLYP-D3(BJ)": 9.31, "CCSD(T)": 9.41}, "agreement": "They agree on its sign, and span 0.21 eV (2% of ωB97M-V's).", "of_which_eV": {"zero-point": -0.16, "spin–orbit": 0.0}}]}, {"parts": [{"species": "Si(OH)", "name": "hydroxosilicon", "spins": {"Si(OH)": "doublet", "Si(OH)⁺": "singlet", "Si(OH)⁻": "triplet"}, "in_ωB97M-V_eV": {"adiabatic ionisation energy": 6.42, "adiabatic electron affinity": 0.31}}, {"species": "OtBu", "name": "tert-butoxyl radical", "spins": {"OtBu": "doublet", "OtBu⁺": "singlet", "OtBu⁻": "singlet"}, "in_ωB97M-V_eV": {"adiabatic electron affinity": 1.78}, "notes": ["OtBu⁺ has 1 stretched or broken C–C bond (2.40 Å) and 1 new C–O contact at a bonding distance (1.47 Å).", "In the search's def2-SVP, the lowest form with the neutral's bonds is a triplet 3.6 eV higher, which may not be a minimum."]}], "thresholds": [{"bond dissociation energy at 0 K": "Si(OH)(OtBu) → Si(OH) + OtBu", "eV": {"ωB97M-V": 4.9, "PBE0-D3(BJ)": 4.63, "r²SCAN-D4": 4.62, "B2GP-PLYP-D3(BJ)": 4.89, "CCSD(T)": 4.93}, "agreement": "They agree on its sign, and span 0.31 eV (6% of ωB97M-V's).", "of_which_eV": {"zero-point": -0.16, "spin–orbit": 0.0}}, {"dissociative ionisation": "e⁻ + Si(OH)(OtBu) → Si(OH)⁺ + OtBu + 2 e⁻", "eV": {"ωB97M-V": 11.32, "PBE0-D3(BJ)": 11.41, "r²SCAN-D4": 11.43, "B2GP-PLYP-D3(BJ)": 11.48, "CCSD(T)": 11.56}, "agreement": "They agree on its sign, and span 0.24 eV (2% of ωB97M-V's).", "of_which_eV": {"zero-point": -0.14, "spin–orbit": 0.0}, "dissociation_energy_of_Si(OH)(OtBu)⁺_into_these_in_ωB97M-V_eV": 2.87}, {"dissociative ionisation": "e⁻ + Si(OH)(OtBu) → Si(OH) + OtBu⁺ (rearranged) + 2 e⁻", "eV": {"ωB97M-V": 10.72, "PBE0-D3(BJ)": 10.54, "r²SCAN-D4": 10.55, "B2GP-PLYP-D3(BJ)": 10.7, "CCSD(T)": 10.85}, "agreement": "They agree on its sign, and span 0.31 eV (3% of ωB97M-V's).", "of_which_eV": {"zero-point": -0.11, "spin–orbit": 0.0}, "dissociation_energy_of_Si(OH)(OtBu)⁺_into_these_in_ωB97M-V_eV": 2.27}, {"dissociative attachment": "e⁻ + Si(OH)(OtBu) → Si(OH)⁻ + OtBu", "eV": {"ωB97M-V": 4.58, "PBE0-D3(BJ)": 4.12, "r²SCAN-D4": 4.04, "B2GP-PLYP-D3(BJ)": 4.55, "CCSD(T)": 4.51}, "agreement": "They agree on its sign, and span 0.54 eV (12% of ωB97M-V's).", "of_which_eV": {"zero-point": -0.17, "spin–orbit": 0.0}}, {"dissociative attachment": "e⁻ + Si(OH)(OtBu) → Si(OH) + OtBu⁻", "eV": {"ωB97M-V": 3.12, "PBE0-D3(BJ)": 2.97, "r²SCAN-D4": 2.91, "B2GP-PLYP-D3(BJ)": 3.06, "CCSD(T)": 3.04}, "agreement": "They agree on its sign, and span 0.21 eV (7% of ωB97M-V's).", "of_which_eV": {"zero-point": -0.21, "spin–orbit": 0.0}}, {"ion pair": "e⁻ + Si(OH)(OtBu) → Si(OH)⁺ + OtBu⁻ + e⁻", "eV": {"ωB97M-V": 9.54, "PBE0-D3(BJ)": 9.74, "r²SCAN-D4": 9.72, "B2GP-PLYP-D3(BJ)": 9.65, "CCSD(T)": 9.67}, "agreement": "They agree on its sign, and span 0.20 eV (2% of ωB97M-V's).", "of_which_eV": {"zero-point": -0.19, "spin–orbit": 0.0}}]}], "notes": ["In ωB97M-V the lowest dissociative ionisation here is e⁻ + Si(OH)(OtBu) → Si(OH) + OtBu⁺ (rearranged) + 2 e⁻, at 10.72 eV. It's the lowest in the other methods too.", "Of the thresholds given, the lowest whose ion keeps its own bonds is e⁻ + Si(OH)(OtBu) → Si(OtBu)⁺ + OH + 2 e⁻, at 11.05 eV.", "In ωB97M-V the lowest dissociative attachment here is e⁻ + Si(OH)(OtBu) → Si(OH) + OtBu⁻, at 3.12 eV. It's the lowest in the other methods too."]}, "structures": [{"species": "Si(OH)(OtBu)", "spin": "singlet", "spins_relaxed": ["singlet", "triplet"], "starts_relaxed": {"by the learned potential": 38, "by DFT": 5}, "in_ωB97X-D3(BJ)": {"parts": [{"part": "Si", "count": 1, "Hirshfeld_charge_e": 0.26}, {"part": "OH", "count": 1, "distances_Å": {"Si–O": 1.671}, "Hirshfeld_charge_e": -0.15}, {"part": "OtBu", "count": 1, "distances_Å": {"Si–O": 1.626}, "Hirshfeld_charge_e": -0.12}], "angles_degrees": {"O–Si–O": [103]}, "zero_point_energy_eV": 3.854, "atoms_Å": "Si 0.000 0.000 0.000; O 1.226 -0.678 -0.911; H 1.814 -0.031 -1.316; C -1.910 -3.268 1.280; C -0.742 -2.736 0.450; C -0.890 -3.143 -1.017; C 0.593 -3.208 1.027; O -0.814 -1.297 0.547; H -2.864 -2.891 0.882; H -1.816 -2.937 2.326; H -1.930 -4.368 1.260; H -0.902 -4.241 -1.107; H -0.055 -2.751 -1.614; H -1.834 -2.752 -1.425; H 1.432 -2.816 0.434; H 0.642 -4.309 1.021; H 0.700 -2.863 2.067"}}, {"species": "Si(OH)(OtBu)⁺", "spin": "doublet", "⟨S²⟩_in_ωB97M-V": 0.75, "starts_relaxed": {"by the learned potential": 28, "by DFT": 3}, "in_ωB97X-D3(BJ)": {"parts": [{"part": "Si", "count": 1, "Hirshfeld_charge_e": 0.77, "Hirshfeld_spin": 0.7}, {"part": "OH", "count": 1, "distances_Å": {"Si–O": 1.589}, "Hirshfeld_charge_e": 0.03, "Hirshfeld_spin": 0.13}, {"part": "OtBu", "count": 1, "distances_Å": {"Si–O": 1.559}, "Hirshfeld_charge_e": 0.2, "Hirshfeld_spin": 0.16}], "angles_degrees": {"O–Si–O": [116]}, "zero_point_energy_eV": 3.831, "atoms_Å": "Si 0.000 0.000 0.000; O 0.097 1.390 -0.764; H 0.889 1.944 -0.830; C -3.111 -1.562 1.406; C -1.957 -1.995 0.518; C -2.407 -2.779 -0.704; C -0.844 -2.689 1.289; O -1.388 -0.709 -0.034; H -3.853 -0.990 0.831; H -2.758 -0.951 2.250; H -3.604 -2.457 1.813; H -2.875 -3.718 -0.373; H -1.555 -3.031 -1.354; H -3.147 -2.209 -1.283; H 0.005 -2.936 0.629; H -1.216 -3.634 1.711; H -0.496 -2.067 2.131"}}], "run_times": ["search over shapes, conformers and spins, with the learned potential OrbMol-v2, 2 runs (15 to 17 atoms): 42 to 51 s each on 4 vCPUs (AMD EPYC).", "ωB97X-D3(BJ) relaxations of a neutral species, with its vibrations, and its single points in four functionals and with spin–orbit coupling, and its ions at that structure, its Hartree–Fock orbitals and its dipole in small fields, in PySCF, 2 runs (15 to 17 atoms): 540 to 552 s each on 8 vCPUs (AMD EPYC, Intel Xeon).", "CCSD(T) in a quadruple-zeta basis, in PySCF, 9 runs (15 to 17 atoms): 139 to 3,991 s each on 16 vCPUs (AMD EPYC, Intel Xeon).", "search over the ions' shapes, conformers and spins, with the learned potential OrbMol-v2, 4 runs (3 to 17 atoms): 19 to 132 s each on 4 vCPUs (AMD EPYC).", "ωB97X-D3(BJ) relaxations of a cation, with its vibrations, and its single points in four functionals and with spin–orbit coupling, in PySCF, 2 runs (15 to 17 atoms): 219 to 725 s each on 8 vCPUs (AMD EPYC).", "ωB97X-D3(BJ) relaxations of an anion, in PySCF (17 atoms): 888 s on 8 vCPUs (AMD EPYC).", "ωB97X-D3(BJ) relaxations of an anion, with its vibrations, and its single points in four functionals and with spin–orbit coupling, in PySCF (15 atoms): 703 s on 8 vCPUs (AMD EPYC).", "ωB97X-D3(BJ) relaxations of a neutral species, with its vibrations, and its single points in four functionals and with spin–orbit coupling, and its ions at that structure, its Hartree–Fock orbitals and its dipole in small fields, in PySCF, 3 runs (2 to 14 atoms): 21 to 989 s each on 4 vCPUs (AMD EPYC).", "CCSD(T) in a quadruple-zeta basis, in PySCF, 6 runs (2 to 3 atoms): 8 to 30 s each on 4 vCPUs (AMD EPYC).", "ωB97X-D3(BJ) relaxations of a cation, with its vibrations, and its single points in four functionals and with spin–orbit coupling, in PySCF, 3 runs (2 to 14 atoms): 16 to 421 s each on 4 vCPUs (AMD EPYC).", "ωB97X-D3(BJ) relaxations of an anion, with its vibrations, and its single points in four functionals and with spin–orbit coupling, in PySCF, 3 runs (2 to 14 atoms): 16 to 438 s each on 4 vCPUs (AMD EPYC).", "CCSD(T) in a quadruple-zeta basis, in PySCF, 6 runs (14 atoms): 158 to 651 s each on 8 vCPUs (AMD EPYC).", "a repeat of a neutral's Hartree–Fock orbitals, in PySCF (17 atoms): 12 s on 16 vCPUs (AMD EPYC)."]}